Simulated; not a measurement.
{"formula": "Tl2AgTaS4", "space_group": "P2_1/c", "property": "spin–orbit splittings at the band edges", "method": {"name": "r²SCAN with spin–orbit coupling", "program": "dft", "known_error": "In our tests on 11 semiconductors with no atom heavier than tellurium, r²SCAN's split-off energies were typically 5% under the measured ones (in Carrier and Wei, arXiv:cond-mat/0403409), while its gaps are usually too narrow, and its spin splittings have had only one test against measurement (Sakano et al., arXiv:1205.3005)."}, "notes": ["The bands, and so the gap, were made self-consistent with spin–orbit coupling, with no atom moved.", "The crystal has an inversion, which with time reversal keeps every level twofold, so no band's spins are split.", "Coordinates of k are in the reciprocal axes of the conventional cell.", "The remaining notes are on the crystal's structure and ground state.", "r²SCAN+rVV10 puts Cu's and Ag's filled d levels too high, so such a compound's gap is typically 0.6 to 1.1 eV too narrow, and can close."], "structure": {"cell": {"a": 7.923, "b": 10.413, "c": 12.715, "beta": 127.73}, "sites": [["Tl", "4e", 0.0979, 0.2261, 0.4916], ["Tl", "4e", 0.1577, 0.5037, 0.7705], ["Ag", "4e", 0.4033, 0.51, 0.2819], ["Ta", "4e", 0.4274, 0.7263, 0.5452], ["S", "4e", 0.2169, 0.5691, 0.5332], ["S", "4e", 0.2189, 0.191, 0.7817], ["S", "4e", 0.3122, 0.5778, 0.06], ["S", "4e", 0.385, 0.7363, 0.3521]], "relaxed_in": "r²SCAN+rVV10", "starting_structure": "a measured one from the Crystallography Open Database"}, "values": {"r²SCAN_gap_without_the_coupling_eV": 2.24, "r²SCAN_gap_with_the_coupling_eV": 2.2, "valence_top_at": "near k = (0.5, 0.33, 0)", "conduction_bottom_at": "near k = (0.42, 0, 0)", "valence_spin_splitting_meV": 0, "valence_spin_splitting_coefficient_α_eV_Å": 0, "conduction_spin_splitting_meV": 0, "conduction_spin_splitting_coefficient_α_eV_Å": 0}, "ground_state": {"method": "r²SCAN+rVV10", "program": "dft", "energy_above_hull_meV_per_atom": 0, "magnetic_order": "none"}, "notes_on_the_results": {"notes": ["Without the coupling, neither edge is a threefold level that lies clear of the other bands, so no split-off energy is given."]}, "run_times": {"this_property": ["r²SCAN single point (32 atoms, 16 k-points): 22 s on 4 vCPUs (AMD EPYC).", "r²SCAN single point (32 atoms, 54 k-points): 19 s on 16 vCPUs (AMD EPYC).", "r²SCAN single point with band energies, 3 runs (32 atoms, 16 k-points): from 18 s (bands at 25 k-points) to 49 s (bands at 61 k-points) on 16 vCPUs (AMD EPYC), summing to 95 s.", "r²SCAN+SOC single point with band energies (32 atoms, 16 k-points, with a search for the band edges over many further k-points): 48 s on 16 vCPUs (AMD EPYC).", "Together these used 45 vCPU-minutes."]}}